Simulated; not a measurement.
{"formula": "Pd2GaSb", "space_group": "P2_1/c", "property": "plasma frequency and Fermi velocity", "method": {"name": "r²SCAN", "program": "The DFT code and BoltzTraP2 26.3.1", "known_error": "In our tests on 28 metals, its plasma frequencies missed the measured ones by 13% in the median and were mostly too high, most of all in the magnets Fe and FeSn, at 1.7 and 2.6 times the measured."}, "notes": ["BoltzTraP2 interpolated the bands from 1470 irreducible k-points. The sums over the Fermi surface are at 300 K, without spin–orbit coupling. The plasma frequency is Drude's, unscreened. All electrons are taken to have one mean free path λ, which isn't calculated. Correlations that make electrons heavier are left out."], "values": {"plasma_frequency_eV": 3.75, "rms_fermi_velocity_1e5_m_per_s": 5.79, "resistivity_times_mean_free_path_1e-16_ohm_m2": 21.4, "lowest_plasma_frequency_eV": 3.07, "highest_plasma_frequency_eV": 4.23, "resistivity_times_mean_free_path_along_best_axis_1e-16_ohm_m2": 16.6, "resistivity_times_mean_free_path_along_worst_axis_1e-16_ohm_m2": 30.6}, "structure": {"cell": {"a": 7.2, "b": 6.573, "c": 6.05, "beta": 90.18}, "sites": [["Pd", "4e", 0.1028, 0.1919, 0.4972], ["Pd", "4e", 0.3488, 0.7028, 0.0085], ["Ga", "4e", 0.1173, 0.5638, 0.309], ["Sb", "4e", 0.3672, 0.0851, 0.1988]], "relaxed_in": "r²SCAN", "starting_structure": "a calculated one from the Alexandria database"}, "ground_state": {"method": "r²SCAN", "program": "dft", "energy_above_hull_meV_per_atom": 33, "magnetic_order": "none"}, "notes_on_the_results": {"notes": ["The plasma frequency is 4.23 eV at 10° from c, 3.86 at 10° from the normal to the bc plane and 3.07 along b, with a root mean square of 3.75. On their own k-mesh, these sums have 0.29 states per eV and atom at the Fermi level.", "The resistivity times λ is 16.6 × 10⁻¹⁶ Ω m² at 11° from c, 21.1 at 11° from the normal to the bc plane and 30.6 along b, with a harmonic mean of 21.4."]}, "run_times": {"this_property": ["r²SCAN single point with band energies, 8 runs (16 atoms, 160 k-points): from 27 s (bands at 86 k-points) to 58 s (bands at 735 k-points) on 16 vCPUs, summing to 5.2 min.", "BoltzTraP2, band interpolation and Boltzmann transport, 4 runs (16 atoms): from 3 s (8 bands, 86 irreducible k-points) to 11 s (8 bands, 1,470 irreducible k-points) on 4 vCPUs (AMD EPYC), summing to 23 s.", "Together these used 84 vCPU-minutes."]}}